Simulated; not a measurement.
{"formula": "YPd2B2C", "space_group": "I4/mmm", "property": "shifts of the vibrations at Γ with pressure", "method": {"name": "harmonic modes at Γ, from force constants by perturbation theory in r²SCAN, in cells with 2% less and more volume, with the shape and atoms relaxed", "program": "The DFT code, with our own scripts for the modes and their slopes", "known_error": "In our only test on a metal, Sb, the slope was nearly twice the measured one, while in 14 insulators without moments, half of 62 measured slopes, all under 10 cm⁻¹ per GPa, were met within 0.4."}, "notes": ["A Grüneisen parameter is −d ln ν/d ln V, and a slope is that times the frequency over the bulk modulus, both at zero pressure and 0 K.", "In our tests, two codes' Grüneisen parameters differed by up to 0.15 for lines above 170 cm⁻¹, and mostly by up to 0.4 for those from 90 to 150, and none under 90 was compared. For a line near 90 cm⁻¹ that pressure softens fast, they were −5.9 and −4.4.", "In our tests on 20 non-magnetic metals in r²SCAN, 1.5 times the k-points along each axis changed the highest line's Grüneisen parameter by 3% or less in 18, and by 10 and 14% in the other two.", "The k-points can move a metal's low modes far: in our tests a denser mesh raised one by half in one metal, and made a large imaginary one real in another."], "caution": "Some of these results are doubtful; see the notes after them.", "structure": {"cell": {"a": 3.751, "c": 10.798}, "sites": [["Y", "2a", 0, 0, 0], ["Pd", "4d", 0, 0.5, 0.25], ["B", "4e", 0, 0, 0.3638], ["C", "2b", 0, 0, 0.5]], "relaxed_in": "r²SCAN", "starting_structure": "a calculated one from the Materials Cloud three-dimensional crystals database, as copied in the data set Massive Atomic Diversity"}, "values": {"highest_mode_slope_cm-1_per_GPa": 6.3, "highest_mode_gruneisen_parameter": 0.85, "least_gruneisen_parameter_of_modes_from_50_cm-1": 0.85, "modes": [{"frequency_cm-1": 87, "symmetry": "B1g", "allowed_in": "Raman", "gruneisen_parameter": 2.9, "slope_cm-1_per_GPa": 1.4, "kinetic_energy_and_motion": "Pd 100%"}, {"frequency_cm-1": 102, "symmetry": "Eu", "allowed_in": "infrared", "gruneisen_parameter": 1.8, "slope_cm-1_per_GPa": 1.0, "kinetic_energy_and_motion": "Y 68%, Pd 29%"}, {"frequency_cm-1": 142, "symmetry": "A2u", "allowed_in": "infrared", "gruneisen_parameter": 2.9, "slope_cm-1_per_GPa": 2.2, "kinetic_energy_and_motion": "Y 73%, Pd 24%"}, {"frequency_cm-1": 251, "symmetry": "Eg", "allowed_in": "Raman", "gruneisen_parameter": 1.62, "slope_cm-1_per_GPa": 2.2, "kinetic_energy_and_motion": "Pd 95%"}, {"frequency_cm-1": 310, "symmetry": "Eu", "allowed_in": "infrared", "gruneisen_parameter": 2.77, "slope_cm-1_per_GPa": 4.7, "kinetic_energy_and_motion": "C 49%, B 41%; shifts B₂C groups"}, {"frequency_cm-1": 369, "symmetry": "A2u", "allowed_in": "infrared", "gruneisen_parameter": 1.62, "slope_cm-1_per_GPa": 3.3, "kinetic_energy_and_motion": "B 58%, C 29%; shifts B₂C groups"}, {"frequency_cm-1": 377, "symmetry": "Eu", "allowed_in": "infrared", "gruneisen_parameter": 0.86, "slope_cm-1_per_GPa": 1.8, "kinetic_energy_and_motion": "B 51%, C 46%; bends B₂C groups"}, {"frequency_cm-1": 405, "symmetry": "Eg", "allowed_in": "Raman", "gruneisen_parameter": 1.94, "slope_cm-1_per_GPa": 4.3, "kinetic_energy_and_motion": "B 95%; turns B₂C groups"}, {"frequency_cm-1": 893, "symmetry": "A1g", "allowed_in": "Raman", "gruneisen_parameter": 1.08, "slope_cm-1_per_GPa": 5.3, "kinetic_energy_and_motion": "B 100%; stretches B–C symmetrically"}, {"frequency_cm-1": 1359, "symmetry": "A2u", "allowed_in": "infrared", "gruneisen_parameter": 0.85, "slope_cm-1_per_GPa": 6.3, "kinetic_energy_and_motion": "C 66%, B 34%; stretches B–C antisymmetrically"}], "bulk_modulus_GPa": 183, "percent_change_of_axes_for_1_percent_of_volume": {"a": 0.34, "c": 0.32}}, "ground_state": {"method": "r²SCAN", "program": "dft", "energy_above_hull_meV_per_atom": 64, "magnetic_order": "none"}, "notes_on_the_results": {"notes": ["If it's really a metal, free electrons largely hide the infrared lines.", "A separate calculation of its harmonic spectrum, by frozen waves, found no imaginary mode at its own wavevectors."]}, "run_times": {"this_property": ["r²SCAN relaxation in a fixed cell, 7 runs (6 atoms, 1,125 k-points): from 3 s (1 step) to 10 s (3 steps) on 16 vCPUs (AMD EPYC), summing to 49 s.", "r²SCAN DFPT Γ-point phonons with their ground state, 3 runs (6 atoms, 1,125 k-points): 2.0 to 2.3 min each on 16 vCPUs (AMD EPYC), summing to 6.5 min.", "Together these used 2.0 vCPU-hours."]}}